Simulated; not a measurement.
{"formula": "C18H16Cl2N2O10", "space_group": "P-1", "property": "band gap", "method": {"name": "HSE06, without phonons or spin–orbit coupling, but for the values that name the coupling", "program": "dft", "known_error": ""}, "notes": ["Coordinates of k are in the reciprocal axes of the conventional cell."], "structure": {"cell": {"a": 6.745, "b": 8.215, "c": 9.551, "alpha": 106.21, "beta": 93.14, "gamma": 108.78}, "sites": [["C", "2i", 0.0281, 0.1748, 0.4978], ["C", "2i", 0.0507, 0.0304, 0.3681], ["C", "2i", 0.2065, 0.4728, 0.9262], ["C", "2i", 0.254, 0.4347, 0.0538], ["C", "2i", 0.2529, 0.6527, 0.9352], ["C", "2i", 0.3394, 0.7942, 0.0655], ["C", "2i", 0.3453, 0.5737, 0.188], ["C", "2i", 0.3848, 0.7528, 0.1915], ["C", "2i", 0.4097, 0.5404, 0.3256], ["H", "2i", -0.001, 0.9525, 0.7357], ["H", "2i", 0.1343, 0.3093, 0.5033], ["H", "2i", 0.135, 0.826, 0.5119], ["H", "2i", 0.1371, 0.3648, 0.8223], ["H", "2i", 0.2168, 0.0375, 0.3746], ["H", "2i", 0.3723, 0.9327, 0.0682], ["H", "2i", 0.4617, 0.6355, 0.5349], ["H", "2i", 0.4571, 0.8602, 0.2946], ["O", "2i", 0.0822, 0.145, 0.6331], ["O", "2i", 0.0772, 0.5732, 0.6983], ["O", "2i", 0.2957, 0.8486, 0.798], ["O", "2i", 0.4126, 0.6655, 0.4466], ["O", "2i", 0.4608, 0.409, 0.3238], ["N", "2i", 0.2052, 0.6942, 0.8004], ["Cl", "2i", 0.1833, 0.2078, 0.0396]], "relaxed_in": "r²SCAN+rVV10", "starting_structure": "a measured one from the Crystallography Open Database"}, "values": {"band_gap_eV": 2.81, "gap_type": "indirect, but nearly direct", "valence_top_at": "zone-boundary point k = (0.5, 0, 0)", "conduction_bottom_at": "Γ", "least_direct_gap_eV": 2.83, "least_direct_gap_at": "Γ", "band_gap_with_spin_orbit_eV": 2.81}, "ground_state": {"method": "r²SCAN+rVV10", "program": "dft", "energy_above_hull_meV_per_atom": 385, "band_gap_eV": 1.64, "magnetic_order": "none"}, "notes_on_the_results": {"notes": ["Spin–orbit coupling doesn't change the gap in r²SCAN on this structure, and so is taken not to change HSE06's.", "The remaining notes are on the crystal's structure and ground state.", "Its volume ends 6% smaller than in the measured structure from which it began. The calculation leaves out thermal and zero-point expansion."]}, "run_times": {"this_property": ["HSE06 single point with band energies (48 atoms, 24 k-points, bands at 4 k-points): 17 s on 32 vCPUs (AMD EPYC).", "r²SCAN single point, 2 runs (48 atoms): 7 s (24 k-points) and 18 s (96 k-points) on 16 vCPUs (AMD EPYC).", "r²SCAN single point with band energies, 2 runs (48 atoms, 24 k-points): 12 s (bands at 106 k-points) and 15 s (bands at 30 k-points) on 16 vCPUs (AMD EPYC).", "r²SCAN+SOC single point with band energies (48 atoms, 24 k-points, with a search for the band edges over many further k-points): 21 s on 16 vCPUs (AMD EPYC).", "Together these used 29 vCPU-minutes.", "Of these, the runs added for a study of the band edges with spin–orbit coupling (methods run: r²SCAN, r²SCAN+SOC) used 19 vCPU-minutes.", "A calculation may also rest on runs that weren't added for it."]}}